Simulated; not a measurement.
{"material": "amorphous Ta₅₀Ti₃₂Bi₁₈ oxide", "nominal_atomic_percent": {"Bi": 5.7, "O": 68.35, "Ta": 15.82, "Ti": 10.13}, "how_its_cells_were_made": "The learned potential PET-MAD-S 1.6 cooled 6 melts of about 100 atoms (starting temperature 3800 to 4300 K) at 84 to 95 K/ps, with its pressure corrected to DFT's, to 45% of their starting temperature, and then to 300 K in a few ps. VASP, in r²SCAN+rVV10 without spin, then relaxed each glass's atoms and volume at 0 K. Springs kept the hot anions from pairing. So fast a quench leaves more disorder than a real glass has, and the composition may really crystallise or unmix.", "cell": "Number 5 of 6. One cell's values scatter about the glass's.", "atoms_in_the_cell": {"Bi": 6, "O": 69, "Ta": 16, "Ti": 10}, "structure": {"method": "A learned potential's quench, last relaxed in r²SCAN+rVV10 by our DFT code.", "cubic_cell_side_angstrom": 11.018, "positions_angstrom": {"Bi": [[6.15, 2.32, 6.04], [1.95, 7.99, 1.5], [1.48, 10.03, 7.97], [9.17, 7.24, 9.88], [2.54, 3.17, 6.11], [8.77, 5.14, 6.62]], "O": [[5.64, 5.11, 10.51], [5.19, 9.97, 4.73], [6.75, 4.22, 4.48], [5.24, 5.99, 7.05], [9.21, 7.16, 6.01], [3.12, 9.41, 6.51], [3.33, 0.08, 3.05], [2.59, 7.54, 8.2], [8.97, 7.34, 2.19], [2.16, 4.88, 7.25], [0.88, 9.92, 2.21], [10.4, 0.38, 4.07], [0.86, 6.9, 3.09], [2.01, 1.14, 1.22], [5.81, 9.92, 9.48], [2.77, 8.38, 3.82], [7.75, 5.89, 8.42], [1.18, 1.07, 7.21], [4.48, 3.9, 8.48], [5.01, 7.26, 1.18], [11.02, 2.1, 2.62], [7.24, 7.83, 11.0], [0.27, 2.7, 5.19], [4.39, 0.87, 0.59], [9.87, 1.22, 0.66], [4.52, 3.83, 5.6], [10.77, 7.89, 8.28], [7.09, 8.75, 3.3], [10.46, 5.22, 7.83], [1.34, 5.52, 9.73], [4.48, 5.62, 3.23], [0.97, 7.02, 6.03], [7.92, 9.53, 6.08], [6.25, 9.84, 0.99], [6.94, 1.61, 1.37], [9.34, 1.69, 6.85], [1.72, 0.09, 4.87], [10.11, 0.24, 8.9], [3.63, 9.29, 11.02], [6.51, 6.93, 5.04], [0.97, 4.53, 1.76], [3.69, 6.79, 5.54], [5.65, 8.74, 6.97], [5.82, 1.81, 9.69], [6.39, 4.43, 1.84], [9.42, 9.12, 0.1], [8.64, 2.86, 9.64], [6.86, 3.71, 7.5], [10.71, 10.0, 6.44], [0.19, 7.1, 0.62], [8.76, 3.04, 2.07], [2.97, 5.84, 0.64], [1.92, 4.78, 4.52], [3.69, 3.59, 1.24], [5.27, 2.23, 3.25], [8.31, 8.75, 8.44], [3.09, 0.38, 9.24], [10.18, 4.9, 3.59], [0.26, 3.28, 10.69], [4.29, 1.61, 7.15], [2.7, 2.94, 9.95], [7.95, 1.69, 3.97], [9.45, 5.05, 0.63], [7.13, 0.56, 7.66], [8.02, 0.25, 10.15], [8.72, 10.5, 2.16], [0.97, 10.28, 10.51], [5.08, 7.25, 9.16], [2.35, 2.43, 3.42]], "Ta": [[5.36, 8.37, 10.65], [1.21, 0.51, 3.0], [9.54, 3.14, 0.23], [7.93, 8.91, 1.65], [3.79, 1.91, 2.19], [4.82, 5.37, 1.24], [5.27, 5.51, 4.91], [6.37, 0.53, 0.06], [5.93, 5.15, 8.61], [4.14, 2.09, 8.97], [1.92, 4.29, 11.01], [3.33, 9.92, 4.67], [1.07, 6.19, 7.94], [10.34, 6.11, 1.99], [0.63, 3.71, 3.52], [10.8, 0.94, 5.96]], "Ti": [[1.97, 6.7, 4.66], [9.52, 8.61, 6.91], [7.0, 3.1, 2.89], [10.12, 10.73, 10.66], [2.68, 10.92, 10.95], [9.16, 1.19, 2.78], [6.85, 9.77, 7.92], [8.61, 1.3, 8.57], [6.61, 8.77, 5.05], [4.13, 7.59, 7.26]]}}, "density": {"method": "The volume that VASP's r²SCAN+rVV10 gave after the learned potential's quench.", "known_error": "It was 4% from the measured density (root mean square) in 45 oxide glasses and dense films.", "g_per_cm3": 7.12}, "thermal_conductivity": {"method": "Calculated by the harmonic theory of Allen and Feldman, in r²SCAN+rVV10 without spin, by our plane-wave PAW DFT code. That relaxed the cell's atoms again at its volume, to 0.003 eV/Å, and found its force constants by perturbation theory, at 500 eV and Γ. They were interpolated to 4×4×4 wavevectors, with the long-ranged forces of the Born charges. A mode's diffusivity sums its couplings to the others by the heat flux, and we gave that sum's delta function a Gaussian's standard deviation of 1.1 meV, which is four spacings of the lower half of the modes. The modes have Bose–Einstein statistics, and the structure is frozen at every temperature. Anharmonicity, the long free paths of sound waves, any electrons' heat and a film's interfaces are left out.", "known_error": "It usually reads low, and it failed its check on films. For about 55 bulk oxide glasses at room temperature, it gave a median 0.8 of the measured value, and 0.65 to 1.1 for eight in ten. About a quarter of those were measured as diffusivities, which we multiplied by our own heat capacities. For 19 oxide and nitride films the median was 0.8 too, but that range was 0.5 to 1.6, and it predicted the changes between one laboratory's films no better than assuming none. In–Zn and In–Ga–Zn oxides read 0.45 to 0.75, and no oxide of Hf or Zr could be checked. Other temperatures are nearly unchecked, and the cold values can be much lower still, as Si₃N₄'s was at 100 K.", "at_300_k_w_per_m_k": 0.733, "along_x_y_and_z_at_300_k_w_per_m_k": [0.767, 0.705, 0.726], "by_temperature_w_per_m_k": {"100 K": 0.344, "150 K": 0.488, "200 K": 0.596, "250 K": 0.675, "300 K": 0.733, "400 K": 0.807, "500 K": 0.849, "600 K": 0.875}}, "dielectric_response": {"method": "Perturbation theory in r²SCAN+rVV10 by our DFT code, on a shifted 2×2×2 mesh, with the ions' part from the harmonic modes at Γ. One soft mode can dominate that part in a cell.", "known_error": "These weren't themselves checked against measurements. In 356 oxide cells both constants were a median 2% above those of a method in VASP, whose static constant erred by about 25% against measured oxides. That one was 1.6 to 1.8 times too high for five of nine films with much La or Zr, and only 0.4 to 0.6 of the four highest measured constants, those of Nb₂O₅, SrTa₂O₆, LaLuO₃ and a bismuth borate.", "electronic_dielectric_constant": 4.97, "static_dielectric_constant": 29.6, "mean_born_charges_e": {"Bi": 4.64, "O": -2.65, "Ta": 6.48, "Ti": 5.13}}, "run_times": ["r²SCAN+rVV10 relaxation, perturbation theory with a field and Allen–Feldman sums in our DFT code (101 atoms): 721 s on 16 vCPUs (AMD EPYC)."]}